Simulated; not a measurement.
{"formula": "GaVO4", "space_group": "Cmcm", "property": "point defect", "of": {"defect": "interstitial H"}, "method": {"name": "HSE06 supercell at one k-point, with the atoms held where r²SCAN left them after a search in PBEsol, and corrected for its size", "program": "VASP 6.6.1, with our DFT code for the band gap and the permittivities, and pydefect 0.10.1 for the correction", "known_error": "This sort of defect wasn't checked systematically, but donors' levels deeper than 0.1 eV were 0.3 eV from measured ones on average, and anion vacancies' 0.5 eV."}, "notes": ["Charges from +1 to −1 were calculated, in a supercell of 96 atoms whose images lie 11.2 Å apart. There, at one mean-value k-point, away from Γ, VASP relaxed twelve defect structures with PBEsol, and then, with r²SCAN, the best at each charge that the defect held. A relaxation stops, often at its first step in the second functional, once it is predicted to gain under 4 meV more in the first or 8 meV in the second, and that gain is counted. One that runs out of steps may have up to 50 meV left. The size correction (after Kumagai and Oba) uses a static permittivity of 8.9 to 12.8 by axis.", "Only its likeliest places were calculated, so a lower one may have been missed. Only the nearest neighbours are listed, so longer bonds may be left out.", "In such a compound of V, HSE06's gap may be too wide as well as too narrow, and the levels' depths err with it.", "The remaining notes are on the crystal's structure and ground state.", "In our tests on thirteen oxides of pentavalent V, the gap in r²SCAN was from 13% narrower than the measured one to 30% wider, and more often wider."], "structure": {"cell": {"a": 5.576, "b": 8.194, "c": 6.017}, "sites": [["Ga", "4a", 0, 0, 0], ["V", "4c", 0, 0.3579, 0.25], ["O", "8f", 0, 0.238, 0.0297], ["O", "8g", 0.2338, 0.9794, 0.25]], "relaxed_in": "r²SCAN", "starting_structure": "a calculated one from the Alexandria database"}, "values": {"host_band_gap_eV": 4.76, "stable_charges": [1, 0], "transition_levels": [{"charges": "+1/0", "above_valence_band_eV": 2.91, "below_conduction_band_eV": 1.85}]}, "ground_state": {"method": "r²SCAN", "program": "our DFT code", "energy_above_hull_meV_per_atom": 0, "magnetic_order": "none"}, "notes_on_the_results": {"notes": ["VASP then ran HSE06 on two of the defect's structures and on the perfect cell, with the atoms held. Those are the states that were stable in r²SCAN or might become so, and the hybrid hasn't tested any other charge. The valence-band top is the perfect cell's highest level, moved by r²SCAN's step from its k-point to the true top, and the gap of 4.8 eV is HSE06's by our DFT code.", "As the Fermi level rises through the gap, the defect's charge goes from +1 to 0. (+1/0) lies 2.91 eV above the valence-band top and 1.85 eV below the conduction-band bottom. No negative state was found to be stable in the gap.", "Counting from the valence-band top, the study from r²SCAN's energies, in the same gap, has (+1/0) at 3.30 eV.", "At a charge of +1, it has 1 O at 0.99 Å. At a charge of 0, with one unpaired electron and 93% of the atoms' spin on one V, it has 1 O at 0.99 Å."]}, "run_times": {"this_property": ["Our DFT code, r²SCAN single point (12 atoms, 60 k-points): 12 s on 4 vCPUs (Intel Xeon).", "Our DFT code, HSE06 single point with band energies (12 atoms, 45 k-points, bands at 3 k-points): 28 s on 16 vCPUs (AMD EPYC).", "Our DFT code, r²SCAN single point with band energies (12 atoms, 180 k-points, bands at 4 k-points): 15 s on 4 vCPUs (Intel Xeon).", "Our DFT code, r²SCAN DFPT Γ-point phonons, permittivity and Born charges with their ground state (12 atoms, 60 k-points, further k-points of its own for the field's response): 12 s on 16 vCPUs (AMD EPYC).", "pydefect, finite-size charge corrections, 13 runs: 2 to 4 s each on 4 vCPUs (AMD EPYC), summing to 39 s.", "Its runs, timed or not, include those on the perfect crystal, and the semilocal search for the defect's structures."]}}